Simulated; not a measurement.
{"formula": "K2Hf(IO3)6", "space_group": "R-3", "property": "relaxed structure and formation energy", "method": {"name": "r²SCAN", "program": "our DFT code", "known_error": "On oxides and halides in our tests, it missed measured formation enthalpies by 0.07 eV per atom and volumes by 1% on average. Its competing phases and elements may have used any of our builds. Put on one zero, their energies agreed within 0.13 meV per atom in nine of ten, but about one magnetic run in fifty ended in another state."}, "notes": ["A learned potential took the relaxation's first steps, and DFT finished it. No distortion of lower symmetry was looked for, except any that an order of spins or orbitals brings, so the crystal may be unstable against one.", "The values with spin–orbit coupling rest on a further run, with no atom moved. All the others leave it out. In our tests on six compounds, our DFT code and VASP differed by 0.01 eV per atom on average in the coupling's effect on the formation energy.", "The hull is built from a list of measured and predicted phases of these elements, in the same method. Most of those were relaxed by a learned potential and then loosely by DFT, which in a few left the potential's cell as it was.", "In our tests the cohesive energies of 22 transition metals missed by 0.4 eV per atom on average, and a compound carries its elements' errors in proportion.", "A label such as O1 counts that element's sites, in the structure's order.", "The formation energy is relative to bcc K, hcp Hf, solid I₂ and O₂ molecules.", "Our list of phases has no other structure of this formula, so none was compared.", "The gap in r²SCAN is typically 20 to 30% too narrow, by our tests."], "structure": {"cell": {"a": 11.427, "c": 11.482}, "sites": [["K", "6c", 0, 0, 0.3276], ["Hf", "3a", 0, 0, 0], ["I", "18f", 0.0102, 0.3946, 0.781], ["O", "18f", 0.0498, 0.5767, 0.3559], ["O", "18f", 0.0551, 0.1618, 0.1109], ["O", "18f", 0.0731, 0.551, 0.1169]], "relaxed_in": "r²SCAN", "before_relaxation": {"source": "a guess, made by putting other elements into another crystal's structure, and relaxing or resizing it with learned potentials", "space_group": "R-3", "cell": {"a": 11.393, "c": 11.514}, "sites": [["K", "6c", 0, 0, 0.3246], ["Hf", "3a", 0, 0, 0], ["I", "18f", 0.0092, 0.3984, 0.7803], ["O", "18f", 0.0534, 0.5758, 0.3577], ["O", "18f", 0.0666, 0.1643, 0.1105], ["O", "18f", 0.0761, 0.5482, 0.116]]}}, "values": {"formation_energy_eV_per_atom": -0.96, "energy_above_hull_meV_per_atom": 0, "cohesive_energy_eV_per_atom": 3.43, "band_gap_eV": 3.85, "gap_is_direct": false, "least_direct_gap_eV": 4.08, "density_g_per_cm3": 5.01, "volume_Å3_per_atom": 16.03, "magnetic_order": "none", "formation_energy_with_spin_orbit_eV_per_atom": -0.945, "band_gap_with_spin_orbit_eV": 3.8, "least_direct_gap_with_spin_orbit_eV": 4.02, "dimensions_of_bonding": 3, "is_polar": false, "nearest_neighbours_Å": {"I–O": 1.81, "Hf–O": 2.07, "K–O": 2.87}, "neighbours": {"K": "9 O (3 at 2.87, 3 at 2.94 and 3 at 2.97 Å)", "Hf": "6 O at 2.07 Å [HfO₆ octahedron, angles 86 to 94°]", "I": "4 O (2 at 1.81, 1 at 1.87 and 1 at 2.49 Å) [IO₃ trigonal pyramid]", "O1": "1 I at 1.81 Å and 1 K at 2.87 Å", "O2": "1 I at 1.87 Å, 1 Hf at 2.07 Å (I–O–Hf 139°) and 1 K at 2.97 Å", "O3": "2 I at 1.81 and 2.49 Å (125° apart) and 1 K at 2.94 Å"}, "shortest_distances_of_other_pairs_Å": {"K–Hf": 3.76, "K–K": 3.96}, "lowest_mixture_of_other_formulas": [{"formula": "Hf(IO3)4", "space_group": "P4/n", "share_of_atoms": 0.63, "formation_energy_eV_per_atom": -0.899, "structure_is_by_analogy": true}, {"formula": "KIO3", "space_group": "R3", "share_of_atoms": 0.37, "formation_energy_eV_per_atom": -0.994, "structure_is_from": "the Materials Project"}], "energy_above_that_mixture_meV_per_atom": -26}, "notes_on_the_results": {"notes": ["Through its 6 O, Hf shares corners with 6 I. Through its 4 O, I shares corners with 1 Hf and 2 I (I–O–I 125°). That count leaves out K.", "No moments survive from a start with parallel spins.", "The band gap is indirect, from Γ to the zone-boundary point k = (0, 1, 0.5). The least direct gap lies at a point near k = (0.88, −0.88, 0.42). Here k is in the reciprocal axes of the conventional cell."]}, "run_times": {"relaxation_and_ground_state": ["The learned potential PET-MAD, first guess at the structure, which DFT may not use (27 atoms): 12 s on 4 vCPUs (AMD EPYC).", "Our DFT code, r²SCAN single point, 2 runs (27 atoms, 3×3×3 k-mesh): 18 s and 27 s (spin-polarised) on 4 vCPUs (Intel Xeon).", "Our DFT code, r²SCAN single point (27 atoms, 100 k-points): 5 s on 16 vCPUs (AMD EPYC).", "Our DFT code, r²SCAN relaxation (27 atoms, 3×3×3 k-mesh, 8 steps): 7 s on 16 vCPUs (AMD EPYC).", "Our DFT code, r²SCAN single point with band energies, 2 runs (27 atoms, 3×3×3 k-mesh): 9 s (bands at 15 k-points) and 13 s (bands at 26 k-points) on 16 vCPUs (Intel Xeon).", "Our DFT code, r²SCAN single point with band energies (27 atoms, 3×3×3 k-mesh, bands at 7 k-points): 23 s on 4 vCPUs (Intel Xeon).", "Our DFT code, r²SCAN+SOC single point with band energies (27 atoms, 3×3×3 k-mesh, bands at 10 k-points): 10 s on 16 vCPUs (AMD EPYC).", "Together these used 17 vCPU-minutes."]}}